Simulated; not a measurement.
{"formula": "Bi2Ge3O9", "space_group": "P6_3/m", "property": "relaxed structure and ground state", "method": {"name": "r²SCANh", "program": "dft", "in_general": "The crystal is relaxed with density functional theory in a plane-wave PAW code, using r²SCANh, a hybrid of r²SCAN with a tenth of exact exchange, with spin. DFT starts from a learned potential's guess (PET-MAD or PET-OMat) where that lies near the starting structure, and from the starting structure too where the guess goes far. A few collinear magnetic orders are tried wherever a moment survives, and the relaxation keeps the starting symmetry unless such an order lowers it. All this is at 0 K, for perfectly ordered crystals, without zero-point energy, spin–orbit coupling, a Hubbard U or long-range dispersion forces. Here r²SCAN relaxes each crystal first and searches its magnetic orders. r²SCANh then relaxes it again on a coarser k-mesh, and its energy is corrected to the usual mesh by the change that r²SCAN shows between the two. That leaves an error of about 2 meV per atom in an insulator, and up to 20 in a metal. Where both functionals give a crystal no moments and a gap of over 0.15 eV, and r²SCAN shows that the coarser mesh displaces its structure, that is corrected in the same way.", "caveats": ["Spin–orbit coupling, which is left out, may narrow this gap. In our tests on 266 insulators with bismuth, pooled over methods from PBE and r²SCAN to hybrids and G₀W₀, it took 0.45 eV off the gap in the median, and up to 1.7."]}, "values": {"volume_Å3_per_atom": 14.95, "density_g_per_cm3": 6.19, "formation_energy_eV_per_atom": -1.649, "band_gap_eV": 4.56, "least_direct_gap_eV": 4.56, "magnetic_order": "none"}, "structure": {"cell": {"a": 6.998, "c": 9.869}, "sites": [["Bi", "4f", "1/3", "2/3", 0.0256], ["Ge", "6h", 0.2912, 0.0748, 0.25], ["O", "6h", 0.0662, 0.8014, 0.25], ["O", "12i", 0.0807, 0.6523, 0.6031]], "relaxed_in": "r²SCANh", "starting_structure": "a measured one from the Crystallography Open Database", "before_relaxation": {"space_group": "P6_3/m", "cell": {"a": 7.006, "c": 9.786}, "sites": [["Bi", "4f", "1/3", "2/3", 0.0264], ["Ge", "6h", 0.2917, 0.0778, 0.25], ["O", "6h", 0.07, 0.803, 0.25], ["O", "12i", 0.082, 0.651, 0.605]]}}, "measured": ["Measured at an unlisted temperature: a = 7.006 Å and c = 9.786 Å (Zeitschrift für Kristallographie, 1979; COD 9008278). The relaxed volume is 0.6% larger. In the measured cell, the relaxed fractional coordinates put every atom within 0.03 Å of its measured place."], "notes_on_the_results": {"notes": ["Relaxed Bi₂Ge₃O₉: space group P6_3/m, 28 atoms in the primitive cell, 14.95 Å³ per atom, 6.19 g/cm³", "Neighbours: Bi has 6 O (3 at 2.14 and 3 at 2.74 Å) [BiO₃ trigonal pyramid]. Ge has 4 O (2 at 1.73, 1 at 1.75 and 1 at 1.77 Å) [GeO₄ tetrahedron, angles 102 to 114°]. O1 has 2 Ge at 1.75 and 1.77 Å (129° apart). O2 has 1 Ge at 1.73 Å and 2 Bi at 2.14 and 2.74 Å. The shortest Ge–Ge distance is 3.17 Å and Bi–Ge 3.58 Å.", "The strongest bonds, judged by their lengths, form layers, but the longer bonds between those, of which the shortest is Bi–O at 2.74 Å, add up to enough for the network to count as three-dimensional. They wouldn't if all were about 0.1 Å longer, so calling it three-dimensional says little about how firmly the layers hold.", "Formation energy: −1.649 eV per atom, from rhombohedral Bi (space group R-3m), Ge (space group Fd-3m) and O₂ molecules.", "Magnetism: no moments.", "r²SCAN had relaxed the crystal to 15.02 Å³ per atom.", "Band gap (r²SCANh): 4.56 eV, direct, at Γ. Spin–orbit coupling, which is left out, may narrow this gap. In our tests on 266 insulators with bismuth, pooled over methods from PBE and r²SCAN to hybrids and G₀W₀, it took 0.45 eV off the gap in the median, and up to 1.7. On this structure r²SCAN's gap is 3.81 eV, and direct."]}, "run_times": {"this_calculation": ["r²SCAN single point (28 atoms, 48 k-points, spin-polarised): 6 s on 16 vCPUs (AMD EPYC).", "r²SCAN single point, 2 runs (28 atoms): 13 s (18 k-points) and 20 s (108 k-points) on 4 vCPUs.", "r²SCAN relaxation (28 atoms, 48 k-points, 6 steps): 33 s on 16 vCPUs (Intel Xeon).", "r²SCAN relaxation (28 atoms, 108 k-points, 2 steps): 3 s on one H100 GPU.", "r²SCANh relaxation (28 atoms, 18 k-points, 8 steps): 1.9 min on 16 vCPUs (AMD EPYC).", "r²SCAN single point with band energies (28 atoms, 48 k-points, bands at 38 k-points): 8 s on 16 vCPUs (AMD EPYC).", "r²SCAN single point with band energies (28 atoms, 48 k-points, bands at 3 k-points): 14 s on 4 vCPUs (Intel Xeon Platinum 8488C).", "r²SCANh single point (28 atoms, 18 k-points): 11 s on 16 vCPUs (AMD EPYC).", "Together these used 49 vCPU-minutes and 3 s of an H100."]}}